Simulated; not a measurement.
{"formula": "Sc3AuC", "space_group": "I4/mcm", "property": "optical response and colour of a metal", "method": {"name": "r²SCAN", "program": "dft", "known_error": "In our tests on 21 metals, its reflectance near 633 nm missed the measured one by 4 percentage points in the median, but by 19 to 28 in copper, TiN and AuAl₂, and in an earlier test by 38 in VN."}, "notes": ["The spectrum is that of independent particles, without local fields or spin–orbit coupling. The free electrons' damping isn't calculated, but taken as 0.1 eV. The transitions between bands are smeared by 0.1 eV, and their lifetimes, which would smooth peaks and dips, are left out.", "A reflectance is a flat surface's at normal incidence, and the colour is that of its mirror reflection in daylight. They and ε are means over polarisations. The film is free-standing and has that mean ε, and the sunlight is AM1.5G. The sphere is far smaller than the wavelength, and a value for a range is a mean over photon energy. The dip is the lowest clear local minimum from 390 to 750 nm, and its place is only rough.", "r²SCAN puts the filled d bands of Au too high, so any transitions from them begin too low, in a true metal by some tenths of an eV.", "The lowest plasmon is taken as the first energy at which ε₁ rises through zero with an ε₂ under 2, or under 5 if that zero is sharp. The strongest peak of energy loss can lie far higher. Over 8 eV ε₁ often grazes zero, so the plasmon can be many eV wide, and another zero could have counted. Its energy hasn't been tested against measurement."], "structure": {"cell": {"a": 6.28, "c": 9.051}, "sites": [["Sc", "4a", 0, 0, 0.25], ["Sc", "8h", 0.1968, 0.6968, 0], ["Au", "4b", 0, 0.5, 0.25], ["C", "4c", 0, 0, 0]], "relaxed_in": "r²SCAN", "starting_structure": "a calculated one from the Alexandria database"}, "values": {"unscreened_plasma_energy_of_free_electrons_eV": 2.43, "polarisation_of_plasmon_and_onset": "none, as they are those of the mean ε", "lowest_plasmon_eV": 13.26, "interband_onset_eV": null, "reflectance_percent": {"450 nm": 44, "550 nm": 46, "633 nm": 39, "650 nm": 38}, "permittivity_at_633_nm": {"ε1": 8.8, "ε2": 11}, "dip_in_reflectance": {"wavelength_nm": 460, "reflectance_percent": 43}, "interband_ε2": {"0.5 eV": 47, "0.75 eV": 20, "1 eV": 16, "1.25 eV": 10, "1.5 eV": 10, "2 eV": 11, "3 eV": 13, "5 eV": 11}, "colour_CIELAB": {"L*": 72, "a*": -6, "b*": -1, "C*": 6}, "sunlight_absorbed_by_an_opaque_piece_percent": 55, "daylight_through_a_10_nm_film_percent": 28, "width_of_hyperbolic_range_eV": 0.0, "absorption_of_a_small_sphere_in_water_um2_per_um3": {"400 to 700 nm": 14, "700 to 1350 nm": 8.0}, "mean_interband_ε2_from_800_to_2500_nm": 17}, "ground_state": {"method": "r²SCAN", "program": "dft", "energy_above_hull_meV_per_atom": 0, "magnetic_order": "none"}, "notes_on_the_results": {"notes": ["The mean ε₁ first rises through zero at 1.14 eV, but with an ε₂ of 13 that is too damped to count as a plasmon. The lowest zero that is sharp, or has little loss, is the plasmon at 13.26 eV.", "Up to 8 eV, the mean ε₂ of the transitions between bands has local peaks of 18 at 2.4 eV and 12 at 5.1 eV. It is already over 1 at 0.3 eV, the lowest energy that is looked at, so no onset is given. A clear window, in which it stays under 1 just above the plasmon, is looked for only where the plasmon lies under 5 eV.", "Between 0.5 and 5 eV, a small sphere of it in water absorbs with its most prominent peak at 3.96 eV, where its cross-section for each volume is 52 μm² per μm³ and ε is −0.16 + 5.4i for the polarisation that absorbs most. The sphere's plasmon needs ε₁ near −3.5 and a small ε₂.", "From 5.22 eV to 5.56 eV, ε₁ is negative for one polarisation and positive for another, and that is the widest of several such stretches. But to count as hyperbolic it has to be larger in size than ε₂ in both, and no such range is 0.05 eV wide. Within that stretch it comes nearest at 5.44 eV, where ε is 1.2 + 8.5i across c and −3.9 + 9.5i along c."]}, "run_times": {"this_property": ["r²SCAN single point with independent-particle optics (10 atoms, 7×7×7 k-mesh, 140 bands, k·p interpolation between the k-points): 73 s on 4 vCPUs (AMD EPYC)."]}}